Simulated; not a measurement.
{"formula": "Cu6OF11", "space_group": "P1", "property": "band gap", "method": {"name": "HSE06, without phonons or spin–orbit coupling", "program": "dft", "known_error": "In our tests on nine magnetic oxides of copper, HSE06's gap was always wider than the measured one, by 1.4 eV on average."}, "notes": ["Whether the gap is direct is left open, since the calculated cell is nearly 3 copies of a smaller one, whose bands it folds together.", "HSE06 can hold up moments and open a false gap in a compound of more than divalent copper that is really a metal.", "The remaining notes are on the crystal's structure and ground state.", "r²SCAN can choose the wrong magnetic order, or give one to a crystal that really has none."], "caution": "The crystal's structure or ground state is in some doubt; see the notes after the results.", "structure": {"cell": {"a": 3.218, "b": 6.539, "c": 10.141, "alpha": 71.06, "beta": 84.96, "gamma": 84.87}, "sites": [["Cu", "1a", 0, 0, 0], ["Cu", "1a", 0.02, 0.3378, 0.329], ["Cu", "1a", 0.0201, 0.6614, 0.6825], ["Cu", "1a", 0.4889, 0.5051, 0.9881], ["Cu", "1a", 0.5131, 0.1687, 0.6657], ["Cu", "1a", 0.5297, 0.8339, 0.3385], ["O", "1a", 0.5074, 0.6123, 0.7985], ["F", "1a", 0.0341, 0.7054, 0.0031], ["F", "1a", 0.0576, 0.3751, 0.6683], ["F", "1a", 0.0697, 0.039, 0.3405], ["F", "1a", 0.4604, 0.0615, 0.864], ["F", "1a", 0.4696, 0.3986, 0.1882], ["F", "1a", 0.5162, 0.7308, 0.5372], ["F", "1a", 0.5484, 0.9385, 0.1396], ["F", "1a", 0.5635, 0.2774, 0.4672], ["F", "1a", 0.9469, 0.2978, 0.9908], ["F", "1a", 0.9736, 0.9658, 0.6632], ["F", "1a", 0.9863, 0.6307, 0.3294]], "relaxed_in": "r²SCAN", "starting_structure": "a calculated one from the Materials Project"}, "values": {"band_gap_eV": 1.68, "gap_type": null, "least_direct_gap_eV": null}, "ground_state": {"method": "r²SCAN", "program": "dft", "energy_above_hull_meV_per_atom": 40, "band_gap_eV": 0.4, "magnetic_order": "ferrimagnetic", "kind_of_order_is_decided_in_this_method": false}, "notes_on_the_results": {"notes": ["The remaining notes are on the crystal's structure and ground state.", "The magnetic order is undecided, since the lowest states are too close to rank with confidence."]}, "run_times": {"this_property": ["HSE06 single point with band energies (18 atoms, 36 k-points, bands at 8 k-points, spin-polarised): 1.8 min on 16 vCPUs (AMD EPYC)."]}}